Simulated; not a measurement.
{"formula": "Li4P4O8N4H4·4H2O", "space_group": "P-1", "property": "refractive index and optical absorption", "method": {"name": "r²SCAN by independent particles, moved to HSE06's gap, without excitons, local fields, phonons or spin–orbit coupling", "program": "dft", "known_error": "In our tests on 54 crystals with direct gaps over 1.2 eV, it missed the refractive index measured below the gap by 3% on average, while Abbe numbers were about a quarter too high, and absorption near the edge was often only half the measured."}, "notes": ["The onsets share the error of HSE06's gap. In our tests on 19 crystals other than halides to which it gave over 6 eV, HSE06 missed the measured gap, mostly an edge of absorption, by 0.65 eV on average, and was usually too narrow.", "The remaining notes are on the crystal's structure and ground state.", "The gap in r²SCAN is typically 20 to 30% too narrow, by our tests."], "values": {"refractive_index_at_long_wavelengths": 1.55, "electronic_permittivity": 2.4, "refractive_index_at_589_nm": 1.56, "refractive_index_at_589_nm_by_polarisation": {"at 35° from c": 1.55, "at 25° from b": 1.56, "at 24° from a": 1.58}, "birefringence_at_long_wavelengths": 0.03, "birefringence_at_589_nm": 0.03, "abbe_number": 75, "onset_of_direct_absorption_at_1_per_μm_eV": 8.02, "onset_above_band_gap_eV": 1.7, "onset_of_direct_absorption_at_10_per_μm_eV": 8.56, "direct_absorption_at_589_nm_per_μm": 0, "efficiency_of_an_ideal_solar_cell_0.5_μm_thick_by_direct_absorption_percent": 0.0}, "structure": {"cell": {"a": 4.86, "b": 8.482, "c": 8.788, "alpha": 101.76, "beta": 102.57, "gamma": 94.29}, "sites": [["Li", "2i", 0.1332, 0.1385, 0.501], ["Li", "2i", 0.1904, 0.4307, 0.0739], ["P", "2i", 0.3957, 0.7732, 0.0052], ["P", "2i", 0.4771, 0.9254, 0.7275], ["O", "2i", 0.1357, 0.334, 0.6641], ["O", "2i", 0.2108, 0.6174, 0.9874], ["O", "2i", 0.2469, 0.9707, 0.6056], ["O", "2i", 0.2886, 0.2317, 0.9572], ["O", "2i", 0.3334, 0.4894, 0.3058], ["O", "2i", 0.3161, 0.1795, 0.3363], ["N", "2i", 0.2979, 0.8329, 0.8335], ["N", "2i", 0.3188, 0.9112, 0.1499], ["H", "2i", 0.0268, 0.6047, 0.3354], ["H", "2i", 0.0832, 0.8253, 0.7908], ["H", "2i", 0.1076, 0.9045, 0.1467], ["H", "2i", 0.1773, 0.3035, 0.7676], ["H", "2i", 0.351, 0.384, 0.3354], ["H", "2i", 0.4744, 0.4531, 0.6682]], "relaxed_in": "r²SCAN", "starting_structure": "a calculated one from the Materials Project"}, "ground_state": {"method": "r²SCAN", "program": "dft", "energy_above_hull_meV_per_atom": 64, "magnetic_order": "none"}, "notes_on_the_results": {"notes": ["Every transition is moved up by 1.07 eV, which makes the least direct gap 6.33 eV, as in HSE06. That is also its band gap, to within 0.02 eV.", "The transition across r²SCAN's least direct gap, at Γ, is forbidden or nearly so: its Kane energy 2|p|²/m is under 0.01 eV. The first transition at that point whose mean Kane energy is 1 eV or more lies 1.75 eV higher.", "Direct absorption that is under 1 per μm, but can still matter in a thick piece, begins at the least direct gap of 6.33 eV.", "Some polarisation reaches 1 per μm at 7.94 eV, and at 8.11 eV all of them do, a spread of 0.17 eV. The first polarisation lies at 20° from c and the last at 37° from a, 79° apart.", "Up to 13 eV, the mean ε₂, smoothed, has a peak of 3.0 at 10.3 eV."]}, "run_times": {"this_property": ["HSE06 single point with band energies (36 atoms, 16 k-points, bands at 4 k-points): 38 s on 16 vCPUs (AMD EPYC).", "r²SCAN single point with independent-particle optics, 2 runs (36 atoms, 54 k-points): 14 s (1 k-point for the optics, 58 empty bands) and 3.2 min (85 empty bands) on 16 vCPUs (AMD EPYC).", "Together these used 65 vCPU-minutes."]}}